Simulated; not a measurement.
{"formula": "GaSiPS", "space_group": "P3m1", "property": "refractive index and optical absorption", "method": {"name": "r²SCAN+rVV10 by independent particles, moved to HSE06's gap, without excitons, local fields, phonons or spin–orbit coupling", "program": "dft", "known_error": "In our tests on 54 crystals with direct gaps over 1.2 eV, it missed the refractive index measured below the gap by 3% on average, while Abbe numbers were about a quarter too high, and absorption near the edge was often only half the measured."}, "notes": ["Local fields would lower the index and the absorption most for light polarised perpendicular to its layers. In our tests on four layered semiconductors, that index less the one within the layers was 0.2 to 0.6 too high, so a large birefringence may be half the real one, and a small one many times too small or of the wrong sign.", "The onsets share the error of HSE06's gap. In our tests on 150 semiconductors to which it gave 1 to 4 eV, HSE06 missed the measured gap by 0.3 eV on average, and was up to about 1 eV too narrow in ionic ones.", "The remaining notes are on the crystal's structure and ground state.", "The gap in r²SCAN+rVV10 is typically 20 to 30% too narrow, by our tests."], "values": {"refractive_index_at_long_wavelengths": 2.73, "electronic_permittivity": 7.44, "refractive_index_at_589_nm": 2.94, "refractive_index_at_589_nm_by_polarisation": {"across c": 3.0, "along c": 2.81}, "birefringence_at_long_wavelengths": 0.174, "birefringence_at_589_nm": 0.182, "abbe_number": null, "onset_of_direct_absorption_at_1_per_μm_eV": 2.8, "onset_above_band_gap_eV": 1.09, "onset_of_direct_absorption_at_10_per_μm_eV": 3.45, "direct_absorption_at_589_nm_per_μm": 0, "efficiency_of_an_ideal_solar_cell_0.5_μm_thick_by_direct_absorption_percent": 3.9}, "structure": {"cell": {"a": 3.557, "c": 7.755}, "sites": [["Ga", "1a", 0, 0, 0], ["Si", "1a", 0, 0, 0.3084], ["P", "1b", "1/3", "2/3", 0.4357], ["S", "1c", "2/3", "1/3", 0.8618]], "relaxed_in": "r²SCAN+rVV10", "starting_structure": "a calculated one from the Alexandria database"}, "ground_state": {"method": "r²SCAN+rVV10", "program": "dft", "energy_above_hull_meV_per_atom": 86, "magnetic_order": "none"}, "notes_on_the_results": {"notes": ["Every transition is moved up by 0.45 eV, which makes the least direct gap 2.74 eV, as in HSE06. The band gap in HSE06 is 1.71 eV, and without phonons nothing is absorbed between the two.", "The transition across r²SCAN+rVV10's least direct gap, at A, is allowed: its Kane energy 2|p|²/m is 2.16 eV, as a mean over polarisations (0.00 across c and 6.5 along c).", "The polarisations' onsets lie close together: their spread, from where one reaches 1 per μm to where all do, is 0.04 eV.", "Up to 10 eV, the mean ε₂, smoothed by 0.1 eV, has a peak of 20 at 4.9 eV.", "The mean index rises by 0.1982 from 656 to 486 nm, for an Abbe number of 9.8, which doesn't count, since the crystal absorbs at or near those wavelengths.", "Sunlight (AM1.5G) offers 22.2 mA/cm² above the band gap of 1.71 eV, of which a film 500 nm thick on a mirror, with no reflection at its front, absorbs 3.2 by direct transitions. With only the radiative loss of a perfect absorber with that gap, a film's efficiency would be 3.9%. With so indirect a gap a real film also absorbs with a phonon's help, as silicon does, and could be far more efficient."]}, "run_times": {"this_property": ["HSE06 single point with band energies (4 atoms, 243 k-points, bands at 4 k-points): 16 s on 16 vCPUs (AMD EPYC).", "r²SCAN+rVV10 single point with independent-particle optics, 2 runs (4 atoms, 243 k-points): 10 s (1 k-point for the optics, 8 empty bands) and 37 s (17 empty bands, k·p interpolation between the k-points) on 4 vCPUs (AMD EPYC).", "Together these used 7.4 vCPU-minutes."]}}